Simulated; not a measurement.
{"property": "XPS core-level shifts at a defect", "host": "zircon, ZrSiO₄", "formula": "ZrSiO4", "space_group": "I4_1/amd", "defect": "a vacancy of O next to a vacancy of Si", "symbol": "v_O–v_Si(-2)", "charge": -2, "series": ["Core-level shifts of the host's atoms around native defects in zircon, ZrSiO₄"], "method": "Every value is calculated by DFT, and not measured, in the plane-wave PAW program VASP 6.6.1. The cell has 180 sites, on a lattice from r²SCAN in our DFT code, with one mean-value k-point, a cutoff of 410 eV and the PAW files O, Si_GW and Zr_sv. The start is the lowest state of this charge in an earlier search of many sites, shapes and spins, in r²SCAN and HSE06. Its relaxation is in the meta-GGA r²SCAN, as a closed shell. That state's bonds, charges and core levels are used to choose at most three atoms, within 5.5 Å of the defect. On that structure, r²SCAN, the screened hybrid HSE06 and the GGA PBEsol give each one's binding energy as the difference of two total energies (ΔSCF), without and with a whole core hole. Its electron leaves the cell, the valence electrons relax, and the atoms and the other core electrons are held. The hole has no spin, and there is no spin–orbit coupling. Such an energy holds a constant of the PAW file, so only its shift is given, from a reference in the same supercell. Our own code aligns each cell with the perfect one by its far atoms' core levels, and takes out the potential of a charged defect's images, as Kumagai and Oba's point charges (Phys. Rev. B 89, 195205) in the crystal's calculated static permittivity. Bader charges are from critic2, with the smooth valence density summed in the whole density's basins, so they can differ from all-electron ones. The warm-ups start from neutral atoms' density, which in a charged cell draws a harmless warning from VASP's mixer (BRMIX).", "definitions": "A positive shift is to a higher binding energy. It's that between two peaks of one sample, with one Fermi level, in the limit of few defects. A defect that moves the Fermi level also moves all the peaks together, which isn't counted. A charged defect's own potential is counted, with no screening by free carriers or by a nearby defect of the other sign. The initial-state part is from the Kohn–Sham core level in the ground state, and the screening part is the rest, which is negative where the electrons screen the hole better than at the reference. The final state is the one that an SCF with a closed shell reached, and there are no satellites, widths or intensities. Few atoms lie beside a dilute defect, so a shift doesn't show that its peak could be seen. A small v is a vacancy.", "lab_check": "This method missed its lab check, whose mark was a mean miss of 25%. On 36 shifts of a host's atom with one or two known bonds changed, r²SCAN's mean miss was 0.63 eV, or 56% of the measured shifts' mean size (59% in HSE06 and 52% in PBEsol). Of the 34 that were measured at 0.3 eV or more, it gave 33 the right sign and 1 almost no shift, but it gave the smaller shift of Si–H in silicon the wrong sign. All are lines of O, C, Si, Ge or As, so no metal's line was checked, and none was measured at a lone defect in a bulk crystal. They are of the same bond at a surface, at an interface or in a film, where its strain, screening and charge differ. Our shift was too large in 13 of the 14 where our defect was charged (mostly O–H), and too small in 15 of the 22 where it was neutral. On 6 shifts between two forms of a guest, mostly in heavily doped or implanted samples, r²SCAN's mean miss was 2.55 eV (89%), with every sign right. Most of that miss is from two shifts in SiO₂ between forms of opposite charge, which it made about 2.5 times too large.", "known_error": "In our tests in r²SCAN, a cell about twice as large moved 35 shifts at 16 charged defects by a mean 0.02 eV (1.5% of their mean size) and at most 0.08, and 12 shifts at 6 neutral ones by a mean 0.04 eV (6%) and at most 0.15, at a deep defect in silicon. A cutoff of 600 eV with harder PAW files for the light elements moved 20 shifts by a mean 0.01 eV (0.7%). Like atoms' core levels in the perfect cells differ by up to 0.04 eV, and mostly by under 0.01, so a shift of under 0.1 eV means little. Searching 61 defects again, with three times the random moves, found a lower state at 7 of their 183 stable charges (4%).", "lines": [{"line": "Zr 3d", "atom": "Zr6", "which": "the Zr whose bonds the defect changes most, or one of several such, which is on or near a site of its own, 2.4 Å from the nearest part of the defect", "neighbours_in_r²SCAN": "7 O at 1.97 to 2.31 Å", "Bader_charge_in_r²SCAN_e": 2.68, "against": "the line of Zr in the perfect crystal", "shift_eV": {"r²SCAN": -0.94, "HSE06": -0.96, "PBEsol": -0.88}, "agreement_between_methods": "The three methods agree on the sign. They span 0.08 eV, or 9% of their mean size.", "parts_in_r²SCAN_eV": {"initial_state": -0.97, "screening": 0.03}, "alignment_and_images_included_in_r²SCAN_eV": -0.6, "reference_sites_in_r²SCAN": [{"neighbours": "8 O at 2.13 to 2.28 Å", "Bader_charge_e": 2.75}]}, {"line": "O 1s", "atom": "O3", "which": "the O whose bonds the defect changes most, or one of several such, which is on or near a site of its own, 1.8 Å from the nearest part of the defect", "neighbours_in_r²SCAN": "2 Zr at 1.97 to 1.98 Å", "Bader_charge_in_r²SCAN_e": -1.16, "against": "the line of O in the perfect crystal", "shift_eV": {"r²SCAN": -2.36, "HSE06": -2.44, "PBEsol": -2.25}, "agreement_between_methods": "The three methods agree on the sign. They span 0.19 eV, or 8% of their mean size.", "parts_in_r²SCAN_eV": {"initial_state": -1.64, "screening": -0.72}, "alignment_and_images_included_in_r²SCAN_eV": -0.61, "reference_sites_in_r²SCAN": [{"neighbours": "1 Si at 1.62 Å and 2 Zr at 2.13 to 2.28 Å", "Bader_charge_e": -1.48}]}, {"line": "O 1s", "atom": "O2", "which": "of the O at and around the defect, the one with the largest initial-state shift, which is on or near a site of its own, 1.7 Å from the nearest part of the defect", "neighbours_in_r²SCAN": "2 Zr at 1.92 to 2.02 Å", "Bader_charge_in_r²SCAN_e": -1.18, "against": "the line of O in the perfect crystal", "shift_eV": {"r²SCAN": -2.81, "HSE06": -2.89, "PBEsol": -2.68}, "agreement_between_methods": "The three methods agree on the sign. They span 0.21 eV, or 8% of their mean size.", "parts_in_r²SCAN_eV": {"initial_state": -2.16, "screening": -0.65}, "alignment_and_images_included_in_r²SCAN_eV": -0.61, "reference_sites_in_r²SCAN": [{"neighbours": "1 Si at 1.62 Å and 2 Zr at 2.13 to 2.28 Å", "Bader_charge_e": -1.48}]}], "structure_in_r²SCAN": {"shape": "A 4-fold site of Si is empty. A 3-fold site of O is empty. The two empty sites are 1.62 Å apart.", "largest_force_eV_per_Å": 0.03, "triplet_above_the_closed_shell_at_this_structure_and_k_point_eV": 4.3, "nearest_and_most_shifted_atoms": {"columns": "atom, x, y and z (Å from the defect's middle), Bader charge (e), and initial-state shift (eV; O 1s, Si 2p and Zr 3d) from its own site in the perfect crystal, or for one of the defect's own atoms from its reference", "rows": ["O1 1.299 0.564 1.671 -1.18 -2.15", "O2 -1.308 0.557 1.674 -1.18 -2.16", "O3 -0.002 1.818 -0.773 -1.16 -1.64", "Zr4 0.000 -2.863 -0.956 +2.70 -0.07", "O5 0.003 -1.459 -2.690 -1.51 -0.15", "Zr6 -0.003 0.801 -2.455 +2.68 -0.97", "Zr7 -0.006 0.606 3.216 +2.72 -1.41", "O8 -1.198 -2.670 0.903 -1.48 -0.14", "O9 1.200 -2.673 0.903 -1.48 -0.14", "O10 2.078 0.554 -2.040 -1.49 -0.48", "O11 -2.084 0.547 -2.040 -1.49 -0.47", "O12 2.084 -2.720 -1.383 -1.49 -0.31", "O13 -2.088 -2.724 -1.389 -1.49 -0.30", "Si14 0.002 -2.697 2.011 +3.18 -0.36", "O15 -0.006 2.743 3.111 -1.49 -0.65", "O16 0.003 -1.533 3.118 -1.49 -0.60", "Zr17 3.173 0.612 2.056 +2.67 -1.39", "Zr18 -3.184 0.615 2.061 +2.67 -1.41", "O19 2.086 0.605 4.016 -1.51 -0.98", "O20 -2.093 0.617 4.023 -1.51 -0.99"]}, "primitive_cell_Å": ["3.3114 3.3114 2.9940", "-3.3114 -3.3114 2.9940", "3.3114 -3.3114 -2.9940"], "supercell_matrix": [[-3, -2, -2], [2, 0, -1], [0, -1, 2]], "nearest_image_Å": 13.8}, "run_times": ["r²SCAN relaxation in VASP, with core levels and a triplet's single point (178 atoms): 1,471 s on 16 vCPUs (AMD EPYC).", "r²SCAN relaxation of the perfect cell in VASP, with core levels (180 atoms): 726 s on 16 vCPUs (AMD EPYC).", "r²SCAN single point in VASP, and its Bader charges in critic2, 2 runs (178 to 180 atoms): 317 to 587 s each on 16 vCPUs (AMD EPYC, Intel Xeon).", "r²SCAN single points without a core hole and with each, in VASP, from a semilocal warm-up, 3 runs (178 to 180 atoms): 768 to 1,805 s each on 16 vCPUs (AMD EPYC).", "HSE06 single point without a core hole, in VASP, from a semilocal warm-up, 2 runs (178 to 180 atoms): 1,585 to 1,761 s each on 16 vCPUs (AMD EPYC).", "HSE06 single point with a core hole, in VASP, from a semilocal warm-up, 5 runs (178 to 180 atoms): 1,510 to 2,417 s each on 16 vCPUs (AMD EPYC).", "PBEsol single points without a core hole and with each, in VASP, from a semilocal warm-up, 3 runs (178 to 180 atoms): 422 to 1,016 s each on 16 vCPUs (AMD EPYC).", "PBEsol single point without a core hole, in VASP, from a semilocal warm-up (180 atoms): 254 s on 16 vCPUs (AMD EPYC)."]}